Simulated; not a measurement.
{"formula": "SrMg5P4", "space_group": "P-3m1", "property": "lattice thermal conductivity", "of": {"temperature_K": 300}, "method": {"name": "the phonons' Boltzmann equation with three-phonon, four-phonon and isotope scattering, and wave-like tunnelling between branches, on forces from r²SCAN", "program": "The DFT code, phono3py 4.13 and FourPhonon 1.3, with our own scripts for the force constants", "known_error": "In our test of r²SCAN near 300 K on 44 crystals that are bonded in three dimensions, it lay typically 13% above single crystals' measured values and 50% above polycrystals', and one in ten was off by a factor of 2."}, "notes": ["Sr and Mg are ordered here on sites with like surroundings, over which a real sample may mix them at random. The conductivity is the ordered model's. Scattering by disorder is left out, so the disordered alloy's may be several times lower, above all where it mixes unlike masses.", "The conductivity is a mean over directions, for the perfect lattice as it is at 0 K, whether or not that survives to this temperature.", "The force constants were fitted to the forces in 96 randomly displaced supercells, with Born charges found by perturbation theory with r²SCAN.", "The strongest bonds set the cubic forces' share, which says little of a loosely held atom.", "The carriers' medians are weighted by the heat that each mode carries, and that of the free path needn't be the product of the other two. These medians follow whichever modes still carry the heat, so more scattering can raise them.", "Branches are counted from the lowest at each wavevector.", "The phonons' mesh has 845 wavevectors, and a listed mode's share of the heat is that of all its equivalent wavevectors together. The modes nearest Γ also stand for the longer waves that the mesh misses, so their shares, and those of the lowest frequencies, depend on the mesh.", "Tunnelling between branches is in the conductivity, and is left out of the shares of the heat and of the medians.", "An element's sites are numbered in the order in which the structure lists them.", "Wavevectors q are in the reciprocal axes of the conventional cell.", "The remaining notes are on the crystal's structure and ground state.", "The gap in r²SCAN is typically 20 to 30% too narrow, by our tests."], "values": {"conductivity_W_per_m_K": 2.4, "conductivity_by_axis_W_per_m_K": {"a": 2.5, "b": 2.5, "c": 2.1}, "isotopically_pure_conductivity_W_per_m_K": 2.4, "conductivity_in_100_nm_grains_W_per_m_K": 1.9, "conductivity_by_axis_within_one_100_nm_grain_W_per_m_K": {"a": 2.0, "b": 2.0, "c": 1.6}, "frequency_below_which_heat_is_carried_in_100_nm_grains_cm-1": {"50%": 94, "90%": 274}, "percent_of_heat_by_the_lowest_three_branches_in_100_nm_grains": 45, "lattice_thermal_diffusivity_mm2_per_s": 1.4, "isochoric_heat_capacity_MJ_per_m3_K": 1.75, "heat_carriers": {"median_free_path_nm": 12, "median_speed_km_per_s": 3.5, "median_lifetime_ps": 3.3, "percent_of_heat_capacity_that_carries_half_the_heat": 0.92}, "frequency_below_which_heat_is_carried_cm-1": {"50%": 72, "90%": 220}, "percent_of_heat_by_frequency_cm-1": {"0 to 50": 35, "50 to 100": 29, "100 to 150": 13, "150 to 200": 10, "200 to 250": 4, "250 to 300": 3, "300 to 350": 3, "over 350": 3}, "percent_of_heat_by_branch": {"1": 15, "2": 20, "3": 20, "4": 5, "5": 5, "6": 5, "7 to 30": 29}, "modes_that_carry_the_most_heat": [{"branch": 1, "at": "q = (1/13, 0, 1/5)", "equivalent_wavevectors": 6, "frequency_cm-1": 35, "speed_km_per_s": 3.9, "lifetime_ps": 42, "percent_of_heat": 6.7}, {"branch": 3, "at": "q = (1/13, 0, 0)", "equivalent_wavevectors": 6, "frequency_cm-1": 47, "speed_km_per_s": 6.5, "lifetime_ps": 12, "percent_of_heat": 6.7}, {"branch": 2, "at": "q = (1/13, 0, 1/5)", "equivalent_wavevectors": 6, "frequency_cm-1": 35, "speed_km_per_s": 4.0, "lifetime_ps": 38, "percent_of_heat": 6.2}, {"branch": 3, "at": "q = (0, 0, 1/5)", "equivalent_wavevectors": 2, "frequency_cm-1": 31, "speed_km_per_s": 6.4, "lifetime_ps": 35, "percent_of_heat": 4.2}, {"branch": 3, "at": "q = (0, 1/13, 1/5)", "equivalent_wavevectors": 6, "frequency_cm-1": 57, "speed_km_per_s": 5.7, "lifetime_ps": 7.2, "percent_of_heat": 2.5}, {"branch": 1, "at": "q = (1/13, 0, 0)", "equivalent_wavevectors": 6, "frequency_cm-1": 25, "speed_km_per_s": 3.6, "lifetime_ps": 12, "percent_of_heat": 2.0}, {"branch": 2, "at": "q = (0, 1/13, 2/5)", "equivalent_wavevectors": 6, "frequency_cm-1": 48, "speed_km_per_s": 3.8, "lifetime_ps": 16, "percent_of_heat": 1.9}, {"branch": 2, "at": "q = (1/13, 0, 0)", "equivalent_wavevectors": 6, "frequency_cm-1": 27, "speed_km_per_s": 3.9, "lifetime_ps": 7.7, "percent_of_heat": 1.6}], "heat_capacity_weighted_anharmonic_linewidth_percent_of_frequency": 3.3, "cubic_forces_at_classical_thermal_displacements_percent_of_harmonic": 19, "four_phonon_percent_of_heat_carrying_phonons_scattering": 13, "tunnelling_percent_of_conductivity": 11}, "structure": {"cell": {"a": 4.221, "c": 13.795}, "sites": [["Sr", "1a", 0, 0, 0], ["Mg", "1b", 0, 0, 0.5], ["Mg", "2d", "1/3", "2/3", 0.1974], ["Mg", "2d", "1/3", "2/3", 0.666], ["P", "2d", "1/3", "2/3", 0.3894], ["P", "2d", "1/3", "2/3", 0.8585]], "relaxed_in": "r²SCAN", "starting_structure": "a calculated one, made by putting other elements into a structure from the Materials Project or the Crystallography Open Database and relaxing it with the learned potential PET-OMat"}, "ground_state": {"method": "r²SCAN", "program": "dft", "energy_above_hull_meV_per_atom": 25, "magnetic_order": "none"}, "notes_on_the_results": {"notes": ["The conductivity would be 16% higher without four-phonon scattering, and unchanged in the relaxation-time approximation.", "Our own correction for the longest sound waves, which phono3py's mesh samples poorly, gives 11% of the conductivity.", "The grains' walls are taken to scatter every phonon. The conductivity in grains includes 0.26 W/(m K) of tunnelling, which was calculated again with the walls' scattering added to the modes' widths. The values by axis within one grain include tunnelling.", "Tunnelling isn't calculated again for the mean values without four-phonon scattering and with one isotope of each element, but is held at 0.26 W/(m K).", "By the fitted force constants, the lowest optical mode at Γ is 88 cm⁻¹, moving the atoms mostly perpendicular to c, with 55% of its kinetic energy on P (32% on P1 and 22% on P2) and 45% on Mg (24% on Mg3 and 21% on Mg2); and the lowest mode of the waves that double the cell, at A, is 39 cm⁻¹, moving the atoms mostly perpendicular to c, with 42% of its kinetic energy on Sr, 33% on P (23% on P2 and 10% on P1) and 25% on Mg (16% on Mg2). Under 40 cm⁻¹ the fit can be off by tens of cm⁻¹, and can hide a weak instability. A mode can be low because its atoms are heavy, so these shares needn't show which atom is held most loosely.", "A separate calculation of its harmonic spectrum, by frozen waves, found no imaginary mode at its own wavevectors."]}, "run_times": {"this_property": ["Drawing of randomly displaced supercells: 1 s on 4 vCPUs (AMD EPYC).", "r²SCAN single point, 90 runs: from 6 s (40 atoms, 2×2×2 k-mesh) to 19 s (50 atoms, 24 k-points) on 16 vCPUs (AMD EPYC), summing to 16 min.", "r²SCAN single point, 10 runs (50 atoms, 4 k-points): 16 to 22 s each on 4 vCPUs (AMD EPYC), summing to 3.5 min.", "r²SCAN DFPT permittivity and Born charges with their ground state (10 atoms, 98 k-points, further k-points of its own for the field's response): 22 s on 16 vCPUs (AMD EPYC).", "phono3py and FourPhonon, phonon Boltzmann transport with three-phonon scattering and randomly sampled four-phonon processes, after a fit of force constants to given forces (10 atoms, 845 three-phonon q-points): 4.1 min on 16 vCPUs (AMD EPYC).", "Together these used 5.7 vCPU-hours."]}}